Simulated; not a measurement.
{"formula": "Ag2MnF6", "space_group": "P4_2/mnm", "property": "infrared spectrum", "method": {"name": "r²SCAN+U (U = 1.7 eV on Mn), from the harmonic vibrations at Γ and the Born charges, with those charges from Berry phases, and with the electronic permittivity in HSE06", "program": "dft", "known_error": "In our tests of r²SCAN on 200 measured infrared and Raman lines of 41 crystals, half of the frequencies were within 1.6% and nine in ten within 7%, soft ones worst, but no intensity was compared with a measurement; none of those tests was on a magnet."}, "notes": ["In our tests HSE06's electronic permittivity was 5% below the measured one in MnO, and 7 to 25% below PBEsol+U's in four oxides.", "By symmetry, the optical modes are 4A1g + 2B1g + 4B2g + 6Eg, seen in Raman spectra alone; 4A2u + 8Eu, seen in infrared spectra alone; and A1u + 2A2g + 5B1u + B2u, seen in neither.", "Only a few kinds of bond are examined in naming a mode's motion, so it may also stretch others.", "The lines are at their harmonic, transverse frequencies, and a negative one is imaginary. Stability away from Γ wasn't calculated. Intensities are areas, averaged over directions and for a mole of the formula as it's written. A relative one has the largest as 100, and is null where symmetry forbids the line. Brackets give the direction of the field that is absorbed. Only the main shares of the kinetic energy are given.", "The remaining notes are on the crystal's structure and ground state.", "In our tests on five chlorides and bromides, the gap in r²SCAN with a U was up to 1.5 eV too narrow. We have tested no fluoride, whose gap may be several eV too narrow.", "r²SCAN+U can choose the wrong magnetic order, or give one to a crystal that really has none."], "caution": "Some of these results are doubtful; see the notes after them.", "values": {"infrared_active_lines": 12, "strongest_line_cm-1": 562, "its_intensity_km_per_mol": 1207, "total_intensity_km_per_mol": 2342, "highest_polar_longitudinal_frequency_cm-1": 638, "lines": [{"frequency_cm-1": -27, "symmetry": "B1g", "relative_intensity": null, "raman_active": true, "kinetic_energy": "F 100%", "motion": "turns MnF₆ groups"}, {"frequency_cm-1": -12, "symmetry": "A2g", "relative_intensity": null, "raman_active": false, "kinetic_energy": "F 100%", "motion": "turns MnF₆ groups"}, {"frequency_cm-1": 21, "symmetry": "Eg", "relative_intensity": null, "raman_active": true, "kinetic_energy": "Ag 77%, F 23%"}, {"frequency_cm-1": 34, "symmetry": "Eu (⊥ c)", "relative_intensity": 0, "raman_active": false, "kinetic_energy": "Ag 49%, F 33%, Mn 18%"}, {"frequency_cm-1": 72, "symmetry": "Eg", "relative_intensity": null, "raman_active": true, "kinetic_energy": "Ag 57%, F 43%"}, {"frequency_cm-1": 79, "symmetry": "B1u", "relative_intensity": null, "raman_active": false, "kinetic_energy": "Ag 89%"}, {"frequency_cm-1": 104, "symmetry": "Eu (⊥ c)", "relative_intensity": 6, "raman_active": false, "kinetic_energy": "Ag 48%, F 42%"}, {"frequency_cm-1": 108, "symmetry": "A1g", "relative_intensity": null, "raman_active": true, "kinetic_energy": "Ag 99%"}, {"frequency_cm-1": 115, "symmetry": "Eg", "relative_intensity": null, "raman_active": true, "kinetic_energy": "F 57%, Ag 43%", "motion": "turns MnF₆ groups"}, {"frequency_cm-1": 120, "symmetry": "B2g", "relative_intensity": null, "raman_active": true, "kinetic_energy": "Ag 98%"}, {"frequency_cm-1": 138, "symmetry": "B1u", "relative_intensity": null, "raman_active": false, "kinetic_energy": "F 63%, Mn 31%", "motion": "shifts MnF₆ groups"}, {"frequency_cm-1": 140, "symmetry": "Eu (⊥ c)", "relative_intensity": 4, "raman_active": false, "kinetic_energy": "F 50%, Ag 39%"}, {"frequency_cm-1": 149, "symmetry": "A2u (∥ c)", "relative_intensity": 10, "raman_active": false, "kinetic_energy": "Ag 44%, F 40%, Mn 16%", "motion": "shifts MnF₆ groups"}, {"frequency_cm-1": 165, "symmetry": "Eg", "relative_intensity": null, "raman_active": true, "kinetic_energy": "F 78%, Ag 22%", "motion": "turns MnF₆ groups"}, {"frequency_cm-1": 195, "symmetry": "A1u", "relative_intensity": null, "raman_active": false, "kinetic_energy": "F 100%", "motion": "bends MnF₆ groups"}, {"frequency_cm-1": 198, "symmetry": "B2u", "relative_intensity": null, "raman_active": false, "kinetic_energy": "F 100%", "motion": "bends MnF₆ groups"}, {"frequency_cm-1": 222, "symmetry": "Eu (⊥ c)", "relative_intensity": 0, "raman_active": false, "kinetic_energy": "F 90%", "motion": "bends MnF₆ groups"}, {"frequency_cm-1": 252, "symmetry": "A2u (∥ c)", "relative_intensity": 1, "raman_active": false, "kinetic_energy": "F 100%", "motion": "bends MnF₆ groups"}, {"frequency_cm-1": 255, "symmetry": "B1u", "relative_intensity": null, "raman_active": false, "kinetic_energy": "F 95%", "motion": "bends MnF₆ groups"}, {"frequency_cm-1": 262, "symmetry": "B1g", "relative_intensity": null, "raman_active": true, "kinetic_energy": "F 100%", "motion": "bends MnF₆ groups"}, {"frequency_cm-1": 264, "symmetry": "A2g", "relative_intensity": null, "raman_active": false, "kinetic_energy": "F 100%", "motion": "bends MnF₆ groups"}, {"frequency_cm-1": 277, "symmetry": "Eg", "relative_intensity": null, "raman_active": true, "kinetic_energy": "F 99%", "motion": "bends MnF₆ groups"}, {"frequency_cm-1": 290, "symmetry": "Eu (⊥ c)", "relative_intensity": 0, "raman_active": false, "kinetic_energy": "F 75%, Mn 25%", "motion": "bends MnF₆ groups"}, {"frequency_cm-1": 298, "symmetry": "A1g", "relative_intensity": null, "raman_active": true, "kinetic_energy": "F 99%", "motion": "bends MnF₆ groups"}, {"frequency_cm-1": 310, "symmetry": "Eu (⊥ c)", "relative_intensity": 0, "raman_active": false, "kinetic_energy": "F 69%, Mn 29%", "motion": "bends MnF₆ groups"}, {"frequency_cm-1": 316, "symmetry": "B2g", "relative_intensity": null, "raman_active": true, "kinetic_energy": "F 98%", "motion": "bends MnF₆ groups"}, {"frequency_cm-1": 328, "symmetry": "B1u", "relative_intensity": null, "raman_active": false, "kinetic_energy": "F 80%, Mn 20%", "motion": "bends MnF₆ groups"}, {"frequency_cm-1": 335, "symmetry": "A2u (∥ c)", "relative_intensity": 3, "raman_active": false, "kinetic_energy": "F 77%, Mn 23%", "motion": "bends MnF₆ groups"}, {"frequency_cm-1": 454, "symmetry": "B2g", "relative_intensity": null, "raman_active": true, "kinetic_energy": "F 100%", "motion": "stretches Mn–F antisymmetrically"}, {"frequency_cm-1": 458, "symmetry": "A1g", "relative_intensity": null, "raman_active": true, "kinetic_energy": "F 100%", "motion": "stretches Mn–F antisymmetrically"}, {"frequency_cm-1": 462, "symmetry": "Eg", "relative_intensity": null, "raman_active": true, "kinetic_energy": "F 100%", "motion": "stretches Mn–F antisymmetrically"}, {"frequency_cm-1": 503, "symmetry": "A1g", "relative_intensity": null, "raman_active": true, "kinetic_energy": "F 100%", "motion": "stretches Mn–F symmetrically"}, {"frequency_cm-1": 505, "symmetry": "B2g", "relative_intensity": null, "raman_active": true, "kinetic_energy": "F 100%", "motion": "stretches Mn–F symmetrically"}, {"frequency_cm-1": 560, "symmetry": "A2u (∥ c)", "relative_intensity": 47, "raman_active": false, "kinetic_energy": "F 53%, Mn 47%", "motion": "stretches Mn–F antisymmetrically"}, {"frequency_cm-1": 562, "symmetry": "Eu (⊥ c)", "relative_intensity": 100, "raman_active": false, "kinetic_energy": "F 56%, Mn 44%", "motion": "stretches Mn–F antisymmetrically"}, {"frequency_cm-1": 575, "symmetry": "Eu (⊥ c)", "relative_intensity": 22, "raman_active": false, "kinetic_energy": "F 56%, Mn 44%", "motion": "stretches Mn–F antisymmetrically"}, {"frequency_cm-1": 614, "symmetry": "B1u", "relative_intensity": null, "raman_active": false, "kinetic_energy": "F 54%, Mn 46%", "motion": "stretches Mn–F antisymmetrically"}]}, "structure": {"cell": {"a": 5.097, "c": 10.117}, "sites": [["Ag", "4e", 0, 0, 0.3409], ["Mn", "2a", 0, 0, 0], ["F", "4f", 0.2529, 0.2529, 0], ["F", "8j", 0.3241, 0.3241, 0.369]], "relaxed_in": "r²SCAN+U (U = 1.7 eV on Mn)", "starting_structure": "a calculated one from the Alexandria database"}, "ground_state": {"method": "r²SCAN+U", "program": "dft", "energy_above_hull_meV_per_atom": 0, "magnetic_order": "ferromagnetic"}, "notes_on_the_results": {"notes": ["The Born charges, as means over directions and each element's atoms, are 1.30 for Ag, 3.67 for Mn and −1.05 for F. A line's dipole needn't follow from the mean Born charges, since their principal values run from −2.29 to −0.44 for F.", "The lowest vibration at Γ, at 27i cm⁻¹, is too near zero to tell whether the crystal would distort."]}, "run_times": {"this_property": ["r²SCAN+U finite-difference Γ-point phonons with their ground state (18 atoms, 100 k-points, spin-polarised): 3.6 min on 16 vCPUs (Intel Xeon).", "r²SCAN+U single point with Berry-phase polarisation, 13 runs (18 atoms, 256 k-points, spin-polarised): 30 s to 1.7 min each on 16 vCPUs (Intel Xeon), summing to 14 min.", "HSE06 single point (18 atoms, 36 k-points, spin-polarised): 26 s on 16 vCPUs (AMD EPYC).", "HSE06 DFPT permittivity and Born charges with their ground state (18 atoms, 36 k-points, further k-points of its own for the field's response, spin-polarised): 9.7 min on 32 vCPUs (Intel Xeon).", "Together these used 9.9 vCPU-hours."]}}